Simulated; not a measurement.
{"formula": "Cr2MoO6", "space_group": "P4_2/mnm", "property": "lattice thermal conductivity", "of": {"temperature_K": 300}, "method": {"name": "the phonons' Boltzmann equation with three-phonon, four-phonon and isotope scattering but none by spins, and wave-like tunnelling between branches, on forces from r²SCAN+U", "program": "The DFT code, phono3py 4.13 and FourPhonon 1.3, with our own scripts for the force constants", "known_error": "In our test of r²SCAN near 300 K on 44 crystals that are bonded in three dimensions, it lay typically 13% above single crystals' measured values and 50% above polycrystals', and one in ten was off by a factor of 2. None of those was a metal or a magnet, or held hydrogen."}, "notes": ["Cr and Mo are ordered here on sites with like surroundings, over which a real sample may mix them at random. The conductivity is the ordered model's. Scattering by disorder is left out, so the disordered alloy's may be several times lower, above all where it mixes unlike masses.", "The conductivity is a mean over directions, for the perfect lattice as it is at 0 K, whether or not that survives to this temperature.", "The force constants were fitted to the forces in 66 randomly displaced supercells, with Born charges found by perturbation theory with PBEsol+U, on the crystal as relaxed in that, with a U of 2.8 eV on Cr and 4.38 eV on Mo.", "The forces are those of the antiferromagnetic state that was calculated, at 0 K. Heat that the spins carry is left out, and so is their scattering of phonons. That scattering would lower the lattice's part, above all where the spins are disordered. In our test at 300 K, MnF₂, MnO and MnTe, and NiO and Fe₂O₃ with a U, came out at 0.7 to 1.4 times their measured conductivities, but Cr₂O₃ at 3.4 times.", "The strongest bonds set the cubic forces' share, which says little of a loosely held atom.", "The carriers' medians are weighted by the heat that each mode carries, and that of the free path needn't be the product of the other two. These medians follow whichever modes still carry the heat, so more scattering can raise them.", "Branches are counted from the lowest at each wavevector.", "The phonons' mesh has 405 wavevectors, and a listed mode's share of the heat is that of all its equivalent wavevectors together. The modes nearest Γ also stand for the longer waves that the mesh misses, so their shares, and those of the lowest frequencies, depend on the mesh.", "Tunnelling between branches is in the conductivity, and is left out of the shares of the heat and of the medians.", "An element's sites are numbered in the order in which the structure lists them.", "The heat capacity and the diffusivity too are the vibrations' alone.", "Wavevectors q are in the reciprocal axes of the conventional cell.", "The remaining notes are on the crystal's structure and ground state.", "In our tests on oxides, the gap in r²SCAN with a U missed measured ones by 0.5 eV on average, and was about as often too wide as too narrow.", "r²SCAN+U can choose the wrong magnetic order, or give one to a crystal that really has none."], "structure": {"cell": {"a": 4.582, "c": 8.852}, "sites": [["Cr", "4e", 0, 0, 0.3351], ["Mo", "2a", 0, 0, 0], ["O", "4f", 0.3001, 0.3001, 0], ["O", "8j", 0.3045, 0.3045, 0.3397]], "relaxed_in": "r²SCAN+U (U = 1 eV on Cr and 2.7 eV on Mo)", "starting_structure": "a guess, made by putting other elements into another crystal's structure, and relaxing or resizing it with learned potentials"}, "values": {"conductivity_W_per_m_K": 23, "conductivity_by_axis_W_per_m_K": {"a": 22, "b": 22, "c": 24}, "isotopically_pure_conductivity_W_per_m_K": 23, "conductivity_in_100_nm_grains_W_per_m_K": 13, "frequency_below_which_heat_is_carried_in_100_nm_grains_cm-1": {"50%": 135, "90%": 305}, "percent_of_heat_by_the_lowest_three_branches_in_100_nm_grains": 49, "lattice_thermal_diffusivity_mm2_per_s": 7.8, "isochoric_heat_capacity_MJ_per_m3_K": 2.9, "heat_carriers": {"median_free_path_nm": 72, "median_speed_km_per_s": 4.2, "median_lifetime_ps": 15, "percent_of_heat_capacity_that_carries_half_the_heat": 1.0}, "frequency_below_which_heat_is_carried_cm-1": {"50%": 94, "90%": 254}, "percent_of_heat_by_frequency_cm-1": {"0 to 50": 18, "50 to 100": 34, "100 to 150": 21, "150 to 200": 11, "200 to 250": 5, "250 to 300": 5, "300 to 350": 3, "over 350": 3}, "percent_of_heat_by_branch": {"1": 32, "2": 18, "3": 17, "4": 5, "5": 8, "6": 2, "7 to 54": 18}, "modes_that_carry_the_most_heat": [{"branch": 1, "at": "q = (1/9, 0, 0)", "equivalent_wavevectors": 4, "frequency_cm-1": 38, "speed_km_per_s": 4.6, "lifetime_ps": 110, "percent_of_heat": 4.3}, {"branch": 3, "at": "q = (1/9, 0, 1/5)", "equivalent_wavevectors": 8, "frequency_cm-1": 92, "speed_km_per_s": 8.2, "lifetime_ps": 20, "percent_of_heat": 4.2}, {"branch": 1, "at": "q = (1/9, 0, 1/5)", "equivalent_wavevectors": 8, "frequency_cm-1": 48, "speed_km_per_s": 4.2, "lifetime_ps": 71, "percent_of_heat": 4.0}, {"branch": 3, "at": "q = (0, 0, 1/5)", "equivalent_wavevectors": 2, "frequency_cm-1": 68, "speed_km_per_s": 8.9, "lifetime_ps": 56, "percent_of_heat": 3.8}, {"branch": 3, "at": "q = (1/9, 0, 0)", "equivalent_wavevectors": 4, "frequency_cm-1": 60, "speed_km_per_s": 7.2, "lifetime_ps": 37, "percent_of_heat": 3.6}, {"branch": 1, "at": "q = (1/9, 1/9, 1/5)", "equivalent_wavevectors": 8, "frequency_cm-1": 49, "speed_km_per_s": 3.9, "lifetime_ps": 70, "percent_of_heat": 3.1}, {"branch": 1, "at": "q = (1/9, 1/9, 0)", "equivalent_wavevectors": 4, "frequency_cm-1": 33, "speed_km_per_s": 3.1, "lifetime_ps": 160, "percent_of_heat": 2.4}, {"branch": 1, "at": "q = (2/9, 1/9, 0)", "equivalent_wavevectors": 8, "frequency_cm-1": 73, "speed_km_per_s": 6.8, "lifetime_ps": 21, "percent_of_heat": 2.3}], "heat_capacity_weighted_anharmonic_linewidth_percent_of_frequency": 1.1, "cubic_forces_at_classical_thermal_displacements_percent_of_harmonic": 14, "four_phonon_percent_of_heat_carrying_phonons_scattering": 3, "tunnelling_percent_of_conductivity": 2}, "ground_state": {"method": "r²SCAN+U", "program": "dft", "energy_above_hull_meV_per_atom": 12, "magnetic_order": "antiferromagnetic"}, "notes_on_the_results": {"notes": ["The conductivity would be 3% higher without four-phonon scattering, and 1% higher in the relaxation-time approximation.", "Our own correction for the longest sound waves, which phono3py's mesh samples poorly, gives 14% of the conductivity.", "The grains' walls are taken to scatter every phonon. The conductivity in grains includes 0.51 W/(m K) of tunnelling, which was calculated again with the walls' scattering added to the modes' widths.", "By the fitted force constants, the lowest optical mode at Γ is 109 cm⁻¹, moving the atoms mostly perpendicular to c, with 65% of its kinetic energy on Mo, 25% on Cr and 10% on O; and the lowest mode of the waves that double the cell, at Z, is 80 cm⁻¹, moving the atoms mostly perpendicular to c, with 47% of its kinetic energy on Mo, 31% on Cr and 22% on O (13% on O2). A mode can be low because its atoms are heavy, so these shares needn't show which atom is held most loosely.", "A separate calculation of its harmonic spectrum, by frozen waves, found no imaginary mode at its own wavevectors."]}, "run_times": {"this_property": ["Drawing of randomly displaced supercells: 2 s on 4 vCPUs (AMD EPYC).", "r²SCAN+U single point, 70 runs (spin-polarised): from 16 s (54 atoms, 12 k-points) to 1.9 min (90 atoms, 3×3×3 k-mesh) on 16 vCPUs (AMD EPYC), summing to 41 min.", "PBEsol+U single point, 2 runs (18 atoms, spin-polarised): 9 s (75 k-points) and 23 s (192 k-points) on 4 vCPUs (AMD EPYC).", "PBEsol+U relaxation (18 atoms, 75 k-points, spin-polarised, 5 steps): 22 s on 4 vCPUs (AMD EPYC).", "PBEsol+U single point with band energies (18 atoms, 192 k-points, bands at 59 k-points, spin-polarised): 16 s on 16 vCPUs (AMD EPYC).", "PBEsol+U single point with band energies (18 atoms, 192 k-points, bands at 31 k-points, spin-polarised): 37 s on 4 vCPUs (AMD EPYC).", "PBEsol+U DFPT permittivity and Born charges with their ground state (18 atoms, 128 k-points, further k-points of its own for the field's response, spin-polarised): 52 s on 16 vCPUs (AMD EPYC).", "phono3py and FourPhonon, phonon Boltzmann transport with three-phonon scattering and randomly sampled four-phonon processes, after a fit of force constants to given forces (18 atoms, 405 three-phonon q-points): 2.7 min on 16 vCPUs (Intel Xeon).", "Together these used 12 vCPU-hours."]}}